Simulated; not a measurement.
{"formula": "ScSb3Te6", "space_group": "R-3m", "property": "point defect", "of": {"defect": "Mg on Sc's site"}, "method": {"name": "r²SCAN+rVV10 supercell at one k-point, searched from several starting structures in PBEsol, corrected for its size, and set against HSE06's band edges, with the energies of the states that are stable or nearly so from a larger supercell of 120 atoms", "program": "VASP 6.6.1, with our DFT code for the band edges and the permittivity, and pydefect 0.10.1 for the correction", "known_error": "Twenty-four acceptors' levels were 0.26 eV from measured ones on average, and mostly too deep; formation energies were 0.5 eV off for Schottky and Frenkel pairs, nearly all in halides, and a like calculation of neutral oxygen vacancies was 0.8 eV off; those tests had no larger supercell, with which 21 acceptors' error fell from 0.22 to 0.16 eV."}, "notes": ["Charges from +1 to −1 were calculated, in a supercell of 60 atoms whose images lie 11.5 Å apart. There, at one mean-value k-point, away from Γ, VASP relaxed eleven defect structures with PBEsol, and then, with r²SCAN+rVV10, the best at each charge that the defect held. A relaxation stops, often at its first step in the second functional, once it is predicted to gain under 4 meV more in the first or 8 meV in the second, and that gain is counted. One that runs out of steps may have up to 50 meV left. The size correction (after Kumagai and Oba) uses a static permittivity of 17 to 76 by axis.", "Only the nearest neighbours are listed, so longer bonds may be left out.", "The remaining notes are on the crystal's structure and ground state.", "Without spin–orbit coupling, a narrow gap in r²SCAN+rVV10 of a compound of Sb, Te, Hg or Tl can be too wide as well as too narrow."], "values": {"host_band_gap_eV": 0.98, "stable_charges": [0, -1], "transition_levels": [{"charges": "0/-1", "above_valence_band_eV": 0.0, "below_conduction_band_eV": 0.98, "kind": "shallow acceptor"}], "formation_energy_with_fermi_level_at_valence_band_top_eV": {"0": 0.29, "-1": 0.29}, "formation_energy_with_fermi_level_in_mid_gap_eV": -0.2, "growth_for_these_energies": {"favours_the_defect": "most", "chemical_potentials_from_elements_at_0_K_eV": {"Mg": -1.97, "Sc": -3.47}, "in_equilibrium_with": ["the phases into which the crystal would decompose, in its place", "solid Sb₂Te₃ from the Materials Project", "solid MgTe from the Materials Project", "solid MgTe₂ from the Materials Project"]}}, "structure": {"cell": {"a": 8.486, "c": 31.159}, "sites": [["Sc", "6c", 0, 0, 0.3897], ["Sb", "18h", 0.166, 0.834, 0.9348], ["Te", "3a", 0, 0, 0], ["Te", "6c", 0, 0, 0.2133], ["Te", "9e", 0.5, 0, 0], ["Te", "18h", 0.1575, 0.8425, 0.5524]], "relaxed_in": "r²SCAN+rVV10", "starting_structure": "an ordered model of a disordered alloy, made by putting other elements into a structure from the Materials Project or the Crystallography Open Database and relaxing it with the learned potential PET-OMat"}, "ground_state": {"method": "r²SCAN+rVV10", "program": "our DFT code", "energy_above_hull_meV_per_atom": 8, "magnetic_order": "none"}, "notes_on_the_results": {"notes": ["Aligned by the mean electrostatic potential, HSE06's valence-band top lies 0.12 eV below r²SCAN+rVV10's, and its conduction-band bottom 0.17 eV above r²SCAN+rVV10's, whose gap is 0.69 eV with the supercell's settings. These values leave out spin–orbit coupling, which narrows the ground state's gap by 0.08 eV. Unless it is said below, a deep level stays put while those edges move, so its depth changes by that edge's shift.", "With r²SCAN+rVV10, VASP also relaxed the states that are stable or nearly so in a larger supercell, of 120 atoms whose images lie 16.6 Å apart, and corrected them likewise. That changed their energies by +0.05 eV at −1. The results include those changes, while the structures and any other state's energy are the first cell's. Counting from the valence-band top, the first cell alone gave (0/−1) shallow, under 0.01 eV from the valence-band top by a hydrogen-like model.", "The level (0/−1) is shallow: no deeper state of its hole was found by a search that began in PBEsol, and a hydrogen-like model with a calculated band mass of 0.49 free-electron masses binds it by under 0.01 eV.", "At a charge of −1, it has 6 Te at 2.92 to 3.13 Å, where Sc had 6 Te at 2.93 to 3.01 Å.", "These energies put the crystal 8 meV per atom above its competing phases of other formulas, which is within the functional's error, so it is taken as level with them, which narrows the chemical potentials' range or fixes them.", "With the Fermi level less than 0.69 eV below the conduction-band bottom its energy is below zero, so it would form until it had pushed the Fermi level back."]}, "run_times": {"this_property": ["Our DFT code, r²SCAN single point (20 atoms, 16 k-points): 10 s on 4 vCPUs (AMD EPYC).", "Our DFT code, r²SCAN single point (20 atoms, 108 k-points): 12 s on 16 vCPUs (AMD EPYC).", "Our DFT code, r²SCAN single point with band energies, 2 runs (20 atoms, 49 k-points): 12 s (bands at 19 k-points) and 15 s (bands at 39 k-points) on 16 vCPUs (AMD EPYC).", "Our DFT code, r²SCAN single point with band energies (20 atoms, 36 k-points, bands at 4 k-points): 14 s on 4 vCPUs (AMD EPYC).", "Our DFT code, HSE06 single point with band energies (20 atoms, 25 k-points, bands at 4 k-points): 2.4 min on 32 vCPUs (AMD EPYC).", "Our DFT code, r²SCAN DFPT Γ-point phonons, permittivity and Born charges with their ground state (20 atoms, 49 k-points, 196-point k-mesh for the density and further k-points of its own for the field's response): 9.3 min on 16 vCPUs (AMD EPYC).", "pydefect, finite-size charge corrections, 11 runs: 2 to 4 s each on 4 vCPUs (AMD EPYC), summing to 32 s.", "Its runs, timed or not, include those on the perfect crystal, and any on an element, but not those behind its hull of competing phases."]}}